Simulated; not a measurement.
{"formula": "MgRh4Sn3", "space_group": "I4/mmm", "property": "Mössbauer parameters", "of": {"nucleus": "119Sn"}, "method": {"name": "r²SCAN", "program": "dft", "known_error": "In our tests its isomer shifts missed 27 measured ones by 0.12 mm/s on average, and its splittings were typically a quarter off, and too large for tin(II)."}, "notes": ["The parameters are for atoms at rest. Velocities are for the γ ray of 23.87 keV. The splitting has the sign of eQVzz, for the excited level's tabulated quadrupole moment Q of −132 mb (Stone, IAEA, INDC(NDS)-0833, 2021). A site's number counts its element's sites in the structure's order.", "The isomer shift is against CaSnO₃ or SnO₂, from the density at the nucleus by a straight line that is fitted to the measured shifts of 27 sites. How well it ranks similar crystals hasn't been tested.", "Spin–orbit coupling is left out, which can move the gradients at and beside Sn. In our tests it moved some heavy elements' by next to nothing, and Bi's in Bi₂Se₃ by over half."], "values": {"sites": {"Sn1": {"isomer_shift_mm_per_s": 1.41, "quadrupole_splitting_mm_per_s": -0.08, "Vzz_1e21_V_per_m2": 0.95, "asymmetry": 0, "Vzz_axis": "along c"}, "Sn2": {"isomer_shift_mm_per_s": 1.37, "quadrupole_splitting_mm_per_s": 0.68, "Vzz_1e21_V_per_m2": -8.15, "asymmetry": 0, "Vzz_axis": "along c"}}, "mean_isomer_shift_mm_per_s": 1.38}, "structure": {"cell": {"a": 4.35, "c": 13.765}, "sites": [["Mg", "2a", 0, 0, 0], ["Rh", "8g", 0, 0.5, 0.1264], ["Sn", "2b", 0, 0, 0.5], ["Sn", "4e", 0, 0, 0.2467]], "relaxed_in": "r²SCAN", "starting_structure": "a calculated one from the Alexandria database"}, "ground_state": {"method": "r²SCAN", "program": "dft", "energy_above_hull_meV_per_atom": 98, "magnetic_order": "none"}, "notes_on_the_results": {"notes": ["At Sn1, a coarser mesh of k-points changes the quadrupole splitting by 0.01 mm/s.", "By Löwdin's projections, Sn1's valence shell holds 1.38 s and 2.91 p electrons, of which the p orbital along the axis of Vzz holds 0.89 electrons, and the two across it 1.01 each on average; Sn2's valence shell holds 1.26 s and 2.68 p electrons, of which the p orbital along the axis of Vzz holds 1.00 electrons, and the two across it 0.84 each on average. These counts move charge from anions to cations, so they compare only between sites with like neighbours, and to about 0.03 electron. In our tests an imbalance of under 0.2 electron followed the gradient poorly. In a few test crystals an s electron was worth about +3.6 mm/s of shift, and a p electron −0.4."]}, "run_times": {"this_property": ["r²SCAN single point with electric field gradients (8 atoms, 3,087 k-points): 19 s on 16 vCPUs (Intel Xeon).", "r²SCAN single point with electric field gradients (8 atoms, 1,728 k-points): 46 s on 4 vCPUs (Intel Xeon).", "r²SCAN single point (8 atoms, 800 k-points): 35 s on 4 vCPUs (Intel Xeon).", "Together these used 10 vCPU-minutes."]}}